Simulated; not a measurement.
{"formula": "Zr2B", "space_group": "Cmcm", "property": "orbital make-up of the electronic states", "method": {"name": "r²SCAN, with Löwdin's projections of the states", "program": "our DFT code", "known_error": "In our tests on 61 crystals, our DFT code and VASP agreed within 0.05 eV on a centre and 1 point on a share nine times in ten, but another choice of orbitals often changes a share by 10 to 60% of itself, and typically moves a centre by 0.1 eV, or by 0.3 for an early metal's d and 0.7 for a metal's p."}, "notes": ["Our DFT code projects the states on free atoms' orbitals, made orthogonal by Löwdin's method, and our own script averages over energy, so counts and shares are approximate.", "A shell's centre is the mean energy of the middle 80% of its filled states, over all its element's atoms, and its marks are the means around their 10% and 90% points. Its count includes its share of the bonds, so a formally empty shell has one too.", "Energies are from the Fermi level, and states are counted down to −17 eV. A shell may have gaps between its marks, so its centre is a mean and needn't be a level. Weight in a distant band can pull a mark far out, and the centre too.", "Densities of states are of both spins, and are converged to about 5%, except beside narrow peaks and in dips. Those at the Fermi level are averaged over about 0.1 eV, so beside a steep edge they take in its tail.", "The rest of the states lies in shells that aren't named, such as most elements' outer s, or in no orbital, as between the atoms. Most metals' empty p shells aren't projected on, so their neighbours' counts and shares take in part of that weight."], "caution": "The crystal's structure or ground state is in some doubt; see the notes after the results.", "structure": {"cell": {"a": 3.488, "b": 17.984, "c": 3.228}, "sites": [["Zr", "4c", 0, 0.0754, 0.25], ["Zr", "4c", 0, 0.3062, 0.25], ["B", "4c", 0, 0.4752, 0.25]], "relaxed_in": "r²SCAN", "starting_structure": "a calculated one from the Alexandria database"}, "values": {"filled_shells": {"Zr 4d": {"electrons_per_atom": 3.0, "centre_eV": -1.49, "lower_mark_eV": -4.1, "upper_mark_eV": -0.3}, "B 2p": {"electrons_per_atom": 2.5, "centre_eV": -3.19, "lower_mark_eV": -7.2, "upper_mark_eV": -0.9}}, "states_at_the_fermi_level_per_eV_per_atom": 0.69, "mean_states_per_eV_per_atom_in_ranges_from_the_fermi_level": {"−1.5 to 0 eV": 0.94, "−0.3 to 0 eV": 1.01, "0 to 0.3 eV": 0.59, "0 to 1.5 eV": 0.64}, "shares_at_the_fermi_level_percent": {"Zr 4d": 80, "B 2p": 8, "the rest": 12}, "states_at_the_fermi_level_per_eV_per_atom_of_its_element": {"Zr 4d": 0.83, "B 2p": 0.17}}, "ground_state": {"method": "r²SCAN", "program": "our DFT code", "energy_above_hull_meV_per_atom": 78, "magnetic_order": "none"}, "notes_on_the_results": {"notes": ["Within 1.5 eV of the Fermi level the density of states, per eV and atom and averaged over about 0.1 eV, is highest (1.14) at −1.25 eV. It stays above half of that from −2.18 to +1.13 eV, which reaches beyond those 1.5 eV. Within 1.5 eV of the Fermi level it is lowest (0.43) at +1.45 eV.", "The remaining notes are on the crystal's structure and ground state.", "Another structure of this formula, one from Alexandria in space group R-3m, lies 46 meV per atom below the crystal."]}, "run_times": {"this_property": ["Our DFT code, r²SCAN single point with density of states (6 atoms, 1,100 k-points, 7,220-point k-mesh for the density of states): 14 s on 16 vCPUs (AMD EPYC)."]}}